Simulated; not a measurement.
{"fragment": "NH2", "formula": "H2N", "face": "NiSi(010)", "about": "Part of a network of reactions for the thermal atomic layer deposition of NiSi on itself. The slab was cut from the crystal at rev-vdW-DF2's lattice (a = 5.156, b = 3.364, c = 5.600 Å), and is 6.7 Å thick, with its lowest 40% of atoms held and Ni and Si outermost. In rev-vdW-DF2 its surface energy is 16% above that of the lowest face that was tried, (111), at chemical potentials midway between those of the film's equilibria with its two neighbouring solids. In rev-vdW-DF2's tests of this slab with Cl, CO and an adatom, a finer k-mesh than the energies' moved an energy of adsorption by up to 0.01 eV (0.9%), a wider cell (where the site was the same) by 0.05 eV (3.9%), and more held layers by 0.03 eV (2.3%), where the percentages are of those energies' mean size. Large adsorbates in the wide cell also shift the top atoms sideways, by up to 0.5 Å, which those tests don't cover. ", "method": "Plane-wave PAW DFT. rev-vdW-DF2 made the structures and vibrations, from starts that learned potentials proposed, and r²SCAN+rVV10, optB88-vdW and RPBE are single points on those structures. optB88-vdW is close kin to rev-vdW-DF2, so their agreement shows little, and RPBE has no dispersion, so it binds large fragments too weakly. A star marks what is adsorbed. Each fragment is alone in its cell on a clean face, where a film that grows is crowded and rough. Energies are electronic, with no zero-point energy unless they say so. The slab is Ni40Si40, with its lowest 32 atoms held, in a cell of 1.16 nm² by 22.5 Å, with a dipole correction. Its k-mesh is 2×2 shifted for structures and 3×3 shifted for energies, which are extrapolated from a Gaussian smearing of 0.2 eV. Each energy had a search for lower electronic states. rev-vdW-DF2's also tested for a magnet, and the other methods have spin only where it found one. Free molecules and solids were relaxed in rev-vdW-DF2 too, in cells and meshes of their own, and each method has one cutoff for them and the slab. Atoms count as bonded within 1.22 times the sum of their covalent radii plus 0.1 Å, and hollows of different stacking aren't told apart. Wavenumbers are with the slab held still, so by the reduced mass the stretch of a bond to one of its atoms is too low, by up to about half where that atom is much the lighter.", "search": "The learned potential PET-MAD relaxed 32 starts, which were made by docking it at random sites. It then tried 16 changes to the lowest. Another learned potential relaxed 96 more starts. DFT relaxed 4 of the proposed structures.", "known_errors": ["Against 9 binding energies of H, O and small molecules on Ru, Rh and Ir, derived from measurements, the mean absolute error was 0.33 eV (29% of the mean size) in rev-vdW-DF2, 0.49 (43%) in r²SCAN+rVV10, 0.33 (29%) in optB88-vdW and 0.29 (25%) in RPBE. In rev-vdW-DF2, all of them were too strong. RPBE's error is mostly that of NH₃ and two alkanes, which it binds too weakly or not at all. In rev-vdW-DF2, 7 differences between them of over 0.2 eV (0.61 on average) were 25% off, and 100% had the right sign. So rev-vdW-DF2 missed our pass mark (0.2 eV and 25%, with differences under 50% off and 85% right in sign). Trends between faces are barely tested. No measured case had a halogen, a precursor or a large ligand, or was on Mo or a compound.", "A random 75 early fragments were searched again, about three times as hard and from another seed. In rev-vdW-DF2 that found a state over 0.1 eV lower (3% of a mean formation energy) in 6 of them, by at most 0.8 eV. The larger ones among them had had about 50 to 65 starts on PET-MAD, where later ones have 112."], "formation_energy_eV": {"reaction": "NH3(g) → NH2* + 0.5 H2(g)", "rev-vdW-DF2": -0.97, "r²SCAN+rVV10": -1.1, "optB88-vdW": -0.99, "RPBE": -0.49, "range": "0.61 eV, 69% of their mean size (0.13 eV without RPBE)", "signs": "agree"}, "in_rev-vdW-DF2": {"bonded": "N to 2 Si", "bonds_to_the_slab_Å": {"N1–Si(s)": [1.94, 1.99]}, "own_bonds_Å": {"N1–H2": 1.03, "N1–H3": 1.03}, "bader_charge_e": -0.75, "bader_charges_e": {"N1": -1.51, "H2": 0.38, "H3": 0.38}, "work_function_eV": {"clean": 5.01, "with_it": 4.49}, "largest_move_of_a_slab_atom_Å": 0.26, "wavenumbers_cm-1": "162 295 433 582 869 920 1480 3266 3357", "poses_and_their_eV_above_it_on_the_structures_mesh": [["N to 2 Si", 0.0], ["N to 1 Si", 0.11], ["N to 1 Ni and 1 Si", 0.25], ["N to 1 Ni and 1 Si", 0.29]], "structure_Å": "N1 0.00 0.00 1.28; H2 0.66 -0.48 1.90; H3 -0.66 0.54 1.87; Si(s) 0.93 1.12 -0.01; Si(s) -1.08 -1.10 0.02"}, "run_times": ["a search for a fragment's poses with the learned potential PET-MAD (83 atoms): 123 s on 16 vCPUs (Intel Xeon).", "relaxations with a learned potential, and not DFT (83 atoms): 9 s on one shared H100.", "rev-vdW-DF2 relaxation of a slab, 5 runs (80 to 83 atoms): 40 to 108 s each on 16 vCPUs (AMD EPYC, Intel Xeon).", "rev-vdW-DF2 single point on a slab, with a search for lower electronic states, 3 runs (80 to 83 atoms): 25 to 288 s each on 16 vCPUs (AMD EPYC, Intel Xeon).", "r²SCAN+rVV10 single point on a slab, with a search for lower electronic states, 2 runs (80 to 83 atoms): 167 to 243 s each on 16 vCPUs (Intel Xeon).", "optB88-vdW single point on a slab, with a search for lower electronic states, 2 runs (80 to 83 atoms): 43 to 48 s each on 16 vCPUs (Intel Xeon).", "RPBE single point on a slab, with a search for lower electronic states, 2 runs (80 to 83 atoms): 28 to 78 s each on 16 vCPUs (AMD EPYC, Intel Xeon).", "rev-vdW-DF2 force constants of an adsorbate by finite differences in the DFT code (83 atoms): 462 s on 16 vCPUs (Intel Xeon)."]}